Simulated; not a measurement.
{"formula": "CaMg2Ni", "space_group": "Cmcm", "property": "orbital make-up of the electronic states", "method": {"name": "r²SCAN, with Löwdin's projections of the states", "program": "our DFT code", "known_error": "In our tests on 61 crystals, our DFT code and VASP agreed within 0.05 eV on a centre and 1 point on a share nine times in ten, but another choice of orbitals often changes a share by 10 to 60% of itself, and typically moves a centre by 0.1 eV, or by 0.3 for an early metal's d and 0.7 for a metal's p."}, "notes": ["Our DFT code projects the states on free atoms' orbitals, made orthogonal by Löwdin's method, and our own script averages over energy, so counts and shares are approximate.", "A shell's centre is the mean energy of the middle 80% of its filled states, over all its element's atoms, and its marks are the means around their 10% and 90% points. Its count includes its share of the bonds, so a formally empty shell has one too.", "Energies are from the Fermi level, and states are counted down to −12 eV. A shell may have gaps between its marks, so its centre is a mean and needn't be a level. Weight in a distant band can pull a mark far out, and the centre too.", "Densities of states are of both spins, and are converged to about 5%, except beside narrow peaks and in dips. Those at the Fermi level are averaged over about 0.1 eV, so beside a steep edge they take in its tail.", "The empty d shell of Ca is projected on for the shares, and not for the counts.", "The d shell of Ca is wide enough to take in part of the neighbours' states, so its weight at the Fermi level can be too high."], "caution": "Some of these results are doubtful; see the notes after them.", "values": {"filled_shells": {"Ni 3d": {"electrons_per_atom": 9.2, "centre_eV": -1.4, "lower_mark_eV": -2.0, "upper_mark_eV": -0.9}}, "states_at_the_fermi_level_per_eV_per_atom": 0.64, "mean_states_per_eV_per_atom_in_ranges_from_the_fermi_level": {"−1.5 to 0 eV": 1.38, "−0.3 to 0 eV": 0.56, "0 to 0.3 eV": 0.63, "0 to 1.5 eV": 0.53}, "shares_at_the_fermi_level_percent": {"Ca 3d": 24, "Ni 3d": 19, "the rest": 57}, "states_at_the_fermi_level_per_eV_per_atom_of_its_element": {"Ca 3d": 0.62, "Ni 3d": 0.49}}, "structure": {"cell": {"a": 4.148, "b": 10.489, "c": 8.027}, "sites": [["Ca", "4c", 0, 0.056, 0.25], ["Mg", "8f", 0, 0.3403, 0.0599], ["Ni", "4c", 0, 0.7669, 0.25]], "relaxed_in": "r²SCAN", "starting_structure": "a calculated one from the Alexandria database"}, "ground_state": {"method": "r²SCAN", "program": "our DFT code", "energy_above_hull_meV_per_atom": 43, "magnetic_order": "none"}, "notes_on_the_results": {"notes": ["Within 1.5 eV of the Fermi level the density of states, per eV and atom and averaged over about 0.1 eV, is highest (4.38) at −1.35 eV. It stays above half of that from −1.53 to −1.12 eV, which reaches beyond those 1.5 eV. Within 1.5 eV of the Fermi level it is lowest (0.37) at the upper end of that range.", "The rest of the states lies in shells that aren't named, such as most elements' outer s, or in no orbital, as between the atoms. At the Fermi level it is so large that the named shells are a poor description. Most metals' empty p shells aren't projected on, so their neighbours' counts and shares take in part of that weight."]}, "run_times": {"this_property": ["Our DFT code, r²SCAN single point with density of states, 2 runs (8 atoms, 405 k-points, 2,312-point k-mesh for the density of states): 23 to 24 s each on 16 vCPUs (AMD EPYC).", "Of these, the runs added for the analysis of the shells (methods run: r²SCAN) used 6.4 vCPU-minutes.", "Of these, the runs added for the analysis of the Fermi level (methods run: r²SCAN) used 6.1 vCPU-minutes.", "A calculation may also rest on runs that weren't added for it."]}}